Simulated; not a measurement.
{"material": "amorphous Hf₅₇Al₂₈Si₁₅ oxide", "family": "amorphous high-κ oxides", "design": {"base": "Hf", "second": "Al", "second_percent": 28, "third": "Si", "third_percent": 15, "fourth": null, "fourth_percent": 0, "nitrogen": 0}, "nominal_atomic_percent": {"Al": 9.79, "Hf": 19.93, "O": 65.03, "Si": 5.24}, "method": "One cell of this glass, which learned potentials quenched from the melt and DFT then relaxed. One cell's values scatter about the glass's. Springs kept the hot anions from pairing. So fast a quench leaves more disorder than a real glass has, and the composition may really crystallise or unmix. VASP then calculated the cells in r²SCAN+rVV10 at one k-point, without spin. A cell counts as relaxed if no force is over 0.15 eV/Å. A learned potential proposes how the ions follow a strain or a field, and directions in which it slides are pinned. That can leave one cell's modulus a fifth too high. The moduli are Voigt's averages, an upper bound. Neighbours are counted within 1.32 times the cation's usual distance to its three nearest anions, and their means are over the cations. The mean bond length averages each kind of bond's median. The formation energy is from the elements' crystals and molecules, whose runs had their own cutoff and k-meshes, with no correction. The electrons' responses are plain r²SCAN's. The spectrum is of independent electrons on a finer mesh, with the empty bands raised by HSE06's shift. Tauc's line is fitted where α is 30,000 to 200,000 per cm, and no gap is given where it ends well below the cells' lowest transitions. The index is at 633 nm, from ε∞ in a finite field, with that spectrum's dispersion.", "check_against_measurements": {"summary": "Against measurements on dense films and bulk glasses of oxides and oxynitrides, this method's mean error, and its root-mean-square error in a change, were: density 1% low and 5% (45 cases); Young's modulus 18% low and 21% (29 cases); index 1% high and 3% (34 cases); dielectric constant κ 3% low and 37% (76 cases); Tauc gap 13% low and 23% (31 cases, and 1 with no value). Over amorphous materials of all sorts, they were 1% high and 2% for 50 bond lengths, and 1% high and 13% for 53 coordination numbers. No formation energy or thermal conductivity was compared.", "properties": {"density": {"bar": "met", "least_change_taken_as_resolved": "12%"}, "Young's modulus": {"bar": "missed, with an error in a change of 21% (23% among films), against a bar of 11% and 64% for predicting no change", "least_change_taken_as_resolved": "26%"}, "refractive index": {"bar": "missed, with an error in a change of 4.1% among films, against a bar of 3.5% and 19% for predicting no change", "least_change_taken_as_resolved": "7%"}, "dielectric constant κ": {"bar": "missed, with an error in a change of 37% (45% among films), against a bar of 15% and 90% for predicting no change", "least_change_taken_as_resolved": "57%"}, "Tauc gap": {"bar": "missed, with an error in a change of 23%, against a bar of 9% and 39% for predicting no change", "least_change_taken_as_resolved": "26%"}, "mean bond length": {"bar": "missed, with an error in a change of 2.7% among films, against a bar of 2% and 22% for predicting no change", "least_change_taken_as_resolved": "4%"}, "mean coordination number": {"bar": "missed, with an error in a change of 13% (15% among films), against a bar of 10% and 69% for predicting no change", "least_change_taken_as_resolved": "17%"}}}, "atoms_in_the_cell": {"Al": 10, "Hf": 20, "O": 65, "Si": 5}, "density_g_per_cm3": 6.898, "youngs_modulus_gpa": 115.667, "mean_coordination": 5.571, "mean_bond_length_angstrom": 2.002, "formation_energy_ev_per_atom": -3.454, "bulk_modulus_gpa": 116.04, "shear_modulus_gpa": 43.358, "failures": [], "structure_from_the_learned_potential": {"cubic_cell_side_angstrom": 10.698, "positions_angstrom": {"Al": [[5.251, 7.542, 10.004], [7.591, 9.087, 0.75], [8.318, 1.123, 9.986], [2.242, 4.8, 4.181], [1.102, 7.743, 2.873], [0.59, 1.027, 0.286], [9.879, 9.222, 9.951], [5.838, 1.16, 1.064], [10.069, 5.784, 4.633], [10.597, 2.177, 8.287]], "Hf": [[7.477, 3.819, 4.282], [8.244, 10.248, 7.278], [4.373, 2.872, 3.649], [8.959, 3.351, 1.388], [5.258, 8.695, 2.496], [5.409, 9.158, 5.802], [8.684, 4.684, 7.502], [2.797, 0.143, 2.939], [2.464, 9.386, 7.53], [7.702, 0.442, 4.109], [8.302, 7.976, 3.992], [0.063, 9.904, 4.966], [0.094, 7.289, 7.576], [6.526, 5.844, 1.356], [2.551, 1.787, 6.167], [1.568, 5.299, 1.18], [2.354, 8.899, 10.629], [5.364, 10.199, 8.856], [10.419, 2.495, 4.86], [3.166, 1.868, 9.668]], "O": [[10.687, 4.146, 1.768], [6.489, 10.289, 1.736], [4.155, 9.31, 4.043], [3.443, 2.243, 7.808], [1.794, 6.166, 3.114], [7.414, 4.335, 2.395], [9.559, 3.517, 8.699], [3.643, 1.198, 4.529], [6.727, 4.406, 7.68], [10.302, 7.345, 3.764], [2.813, 10.549, 9.266], [9.741, 1.825, 0.34], [9.147, 6.297, 8.697], [6.421, 2.116, 3.951], [7.436, 7.791, 2.001], [3.216, 5.843, 0.011], [4.917, 0.948, 10.271], [6.031, 6.019, 9.667], [4.399, 5.667, 7.594], [8.369, 5.269, 0.363], [9.325, 0.721, 5.519], [3.65, 8.0, 6.61], [0.877, 8.455, 6.197], [7.059, 0.571, 8.743], [4.494, 1.511, 2.167], [5.175, 4.389, 1.219], [1.403, 9.357, 3.469], [2.936, 3.498, 5.198], [1.788, 6.109, 7.144], [6.819, 0.172, 5.846], [9.225, 7.795, 0.102], [1.412, 7.589, 1.156], [3.993, 8.454, 9.286], [9.894, 5.94, 6.362], [0.258, 5.751, 10.408], [9.164, 9.82, 3.387], [5.949, 7.12, 5.603], [8.933, 8.836, 5.73], [1.889, 1.012, 1.421], [1.483, 0.057, 6.479], [0.629, 2.523, 6.698], [4.71, 3.846, 9.446], [3.594, 9.507, 1.501], [8.931, 2.421, 3.345], [5.075, 7.303, 0.998], [7.3, 2.04, 0.539], [1.394, 8.222, 8.895], [2.734, 3.443, 0.256], [4.274, 10.38, 7.065], [9.586, 8.935, 8.253], [3.003, 4.051, 2.761], [6.406, 8.865, 10.141], [0.985, 1.118, 4.203], [8.649, 10.225, 0.01], [0.575, 9.976, 10.672], [3.555, 5.983, 5.103], [5.575, 4.477, 4.67], [9.428, 0.881, 8.467], [6.53, 9.038, 7.527], [1.132, 1.849, 9.489], [8.766, 3.515, 5.795], [5.476, 6.581, 3.175], [6.671, 9.228, 4.064], [0.457, 4.405, 4.486], [8.315, 5.85, 4.283]], "Si": [[5.183, 6.074, 4.668], [3.275, 6.418, 6.719], [4.002, 4.448, 0.121], [5.495, 4.948, 8.523], [9.446, 6.25, 10.305]]}}, "structure_relaxed_by_dft": {"cubic_cell_side_angstrom": 10.652, "positions_angstrom": {"Al": [[5.511, 7.68, 9.806], [7.568, 9.243, 0.88], [8.308, 1.103, 9.922], [2.194, 4.717, 4.396], [1.005, 7.675, 2.951], [0.502, 0.753, 0.354], [9.929, 9.018, 9.961], [5.822, 1.286, 1.107], [10.253, 5.758, 4.445], [10.589, 2.082, 8.277]], "Hf": [[7.478, 3.809, 4.241], [8.182, 10.173, 7.275], [4.337, 2.887, 3.695], [8.878, 3.306, 1.396], [5.194, 8.694, 2.406], [5.348, 9.226, 5.749], [8.773, 4.595, 7.388], [2.7, 0.136, 2.959], [2.411, 9.382, 7.525], [7.587, 0.447, 4.062], [8.093, 7.843, 4.083], [10.595, 9.77, 4.843], [0.088, 7.224, 7.479], [6.507, 5.847, 1.254], [2.684, 1.755, 6.382], [1.536, 5.131, 1.303], [2.536, 8.395, 10.564], [5.226, 10.307, 8.812], [10.358, 2.333, 4.896], [2.999, 1.7, 10.057]], "O": [[10.551, 4.203, 1.954], [6.502, 10.422, 1.85], [4.09, 9.356, 3.954], [3.341, 2.125, 8.157], [1.337, 6.095, 3.621], [7.244, 4.254, 2.316], [9.554, 3.429, 8.671], [3.531, 1.223, 4.499], [6.801, 4.497, 7.501], [10.101, 7.537, 3.789], [2.9, 10.33, 9.35], [9.722, 1.761, 0.435], [9.224, 6.176, 8.629], [6.308, 2.125, 3.954], [7.366, 7.836, 1.975], [3.065, 6.075, 10.493], [4.908, 1.006, 10.301], [6.249, 6.138, 9.508], [4.595, 5.93, 7.403], [8.358, 5.146, 0.331], [9.25, 0.62, 5.552], [3.598, 8.102, 6.457], [0.822, 8.444, 6.147], [7.009, 0.614, 8.7], [4.411, 1.661, 2.111], [5.045, 4.578, 0.986], [1.395, 9.276, 3.424], [3.061, 3.491, 5.363], [1.858, 6.089, 7.042], [6.738, 0.186, 5.844], [9.325, 7.594, 0.135], [1.523, 7.265, 1.362], [4.112, 8.354, 9.091], [9.927, 5.874, 6.212], [0.323, 5.491, 10.387], [9.01, 9.791, 3.376], [6.09, 7.167, 5.383], [8.756, 8.733, 5.756], [1.94, 1.072, 1.291], [1.506, 0.077, 6.425], [0.706, 2.432, 6.717], [4.663, 4.129, 9.181], [3.514, 9.442, 1.447], [8.824, 2.361, 3.339], [5.085, 7.353, 0.815], [7.292, 2.063, 0.495], [1.396, 8.096, 8.845], [2.683, 3.638, 0.188], [4.163, 10.511, 6.969], [9.541, 8.844, 8.251], [2.931, 4.178, 2.857], [6.405, 9.11, 10.189], [0.866, 0.973, 4.019], [8.751, 10.152, 0.023], [0.694, 9.649, 0.138], [3.593, 6.039, 5.018], [5.589, 4.52, 4.594], [9.382, 0.824, 8.419], [6.368, 9.014, 7.533], [1.053, 1.573, 9.509], [8.707, 3.356, 5.776], [5.375, 6.602, 3.037], [6.554, 9.236, 4.022], [0.462, 4.152, 4.61], [8.41, 5.714, 4.148]], "Si": [[5.195, 6.101, 4.555], [3.321, 6.503, 6.616], [3.897, 4.692, 10.501], [5.616, 5.129, 8.35], [9.497, 6.077, 10.247]]}}, "run_times": ["melt and quench on the learned potential PET-MAD-S 1.6 (with VASP's single points, to correct its pressure), 6 runs (100 to 103 atoms): 6,459 to 8,254 s each on 4 vCPUs (AMD EPYC).", "r²SCAN+rVV10 relaxation in VASP, 6 runs (100 to 103 atoms): 406 to 1,111 s each on 16 vCPUs (AMD EPYC, Intel Xeon).", "r²SCAN response to a field in VASP, 4 runs (100 to 103 atoms): 1,271 to 2,251 s each on 16 vCPUs (AMD EPYC).", "r²SCAN+rVV10 force constants in VASP, 4 runs (100 to 103 atoms): 333 to 848 s each on 16 vCPUs (AMD EPYC).", "r²SCAN+rVV10 elastic constants in VASP, 6 runs (100 to 103 atoms): 738 to 1,164 s each on 16 vCPUs (AMD EPYC, Intel Xeon).", "HSE06 levels in VASP, 4 runs (100 to 103 atoms): 197 to 269 s each on 16 vCPUs (AMD EPYC, Intel Xeon).", "r²SCAN optical spectrum in VASP, 4 runs (100 to 103 atoms): 559 to 1,027 s each on 16 vCPUs (AMD EPYC)."]}